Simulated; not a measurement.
{"formula": "La6AuSn2", "space_group": "P-62m", "property": "Mössbauer parameters", "of": {"nucleus": "119Sn"}, "method": {"name": "r²SCAN", "program": "dft", "known_error": "In our tests its isomer shifts missed 27 measured ones by 0.12 mm/s on average, and its splittings were typically a quarter off, and too large for tin(II)."}, "notes": ["The parameters are for atoms at rest. Velocities are for the γ ray of 23.87 keV. The splitting has the sign of eQVzz, for the excited level's tabulated quadrupole moment Q of −132 mb (Stone, IAEA, INDC(NDS)-0833, 2021).", "The hyperfine field rests on the calculated magnetic order, leaves out its orbital and dipolar parts, and isn't given as a value. At Sb in Pd₂MnSb it was 15% too large (Phys. Rev. C 13, OSTI 7362589).", "The isomer shift is against CaSnO₃ or SnO₂, from the density at the nucleus by a straight line that is fitted to the measured shifts of 27 sites. How well it ranks similar crystals hasn't been tested.", "Spin–orbit coupling is left out, which can move the gradients at and beside Au and Sn. In our tests it moved some heavy elements' by next to nothing, and Bi's in Bi₂Se₃ by over half.", "The gradients are those of the magnetic state, whose order, uneven filling of the orbitals or slight distortion can give a site a gradient or an asymmetry that the structure's symmetry forbids.", "The remaining notes are on the crystal's structure and ground state.", "r²SCAN can give a metal moments that are too large, or that the real one lacks, and can choose the wrong order."], "values": {"sites": {"Sn": {"isomer_shift_mm_per_s": 1.88, "quadrupole_splitting_mm_per_s": -0.29, "Vzz_1e21_V_per_m2": 3.49, "asymmetry": 0, "Vzz_axis": "along c", "contact_hyperfine_field_T": null}}}, "structure": {"cell": {"a": 8.709, "c": 4.542}, "sites": [["La", "3f", 0.4125, 0, 0], ["La", "3g", 0.7524, 0, 0.5], ["Au", "1a", 0, 0, 0], ["Sn", "2d", "1/3", "2/3", 0.5]], "relaxed_in": "r²SCAN", "starting_structure": "a calculated one from the Alexandria database"}, "ground_state": {"method": "r²SCAN", "program": "dft", "energy_above_hull_meV_per_atom": 14, "magnetic_order": "ferromagnetic"}, "notes_on_the_results": {"notes": ["At Sn the calculation gives a contact hyperfine field of +0.5 T, counted as positive along the crystal's net spin moment.", "By Löwdin's projections, Sn's valence shell holds 1.39 s and 3.13 p electrons, of which the p orbital along the axis of Vzz holds 1.04 electrons, and the two across it 1.04 each on average. These counts move charge from anions to cations, so they compare only between sites with like neighbours, and to about 0.03 electron. In our tests an imbalance of under 0.2 electron followed the gradient poorly. In a few test crystals an s electron was worth about +3.6 mm/s of shift, and a p electron −0.4."]}, "run_times": {"this_property": ["r²SCAN single point with electric field gradients, 2 runs (9 atoms, spin-polarised): 77 s (896 k-points) and 2.0 min (1,800 k-points) on 16 vCPUs (AMD EPYC).", "r²SCAN single point (9 atoms, 396 k-points, spin-polarised): 3.1 min on 4 vCPUs (AMD EPYC).", "Together these used 65 vCPU-minutes."]}}